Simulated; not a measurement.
{"material": "amorphous SiO₂/largely crystalline HfO₂ with an oxide layer of 50% Po and 50% Y, at 3.6×10¹⁴ cations/cm²", "family": "thinner and thicker dipole layers between amorphous silica and largely crystalline hafnia", "design": {"dopant": "Y", "codopant": "Po", "share": 50, "cations": 4}, "added_cations_1e14_per_cm2": {"Po": 1.81, "Y": 1.81}, "method": "Learned potentials made this structure. NEP89 quenched the two films, and PET-MAD relaxed them, and then, with every mass set to 25 u, melted the middle of the stack at 5000 K, held it at 3200 K for 4.5 ps, cooled it to 1400 K in 9 ps and then to 100 K, and relaxed it. r²SCAN at 500 eV (PAW, Γ point, dipole correction) then relaxed it for up to 12 steps, towards 0.12 eV/Å. Atoms tagged 0 stayed where the potentials put them, and those tagged 2 moved as one body. The undoped stacks' and crystalline oxides' values were calculated beforehand in the DFT code, with the same PAW files. A threshold shift is the vacuum step of a blank, which is the same stack with a layer of HfO₂, less this stack's. The blank's layer has as many cations as this one. What HSE06 adds to the blank is taken from a blank with eight. No cell was tested for whether bonds still join the silica to the hafnia.", "check_against_measurements": "At this dose the method failed its check. With La, Al and Y, mean shifts from the blank were 0.165 V off, where predicting no shift gives 0.166, though the three came out in the measured order. From the stack with no layer, which wasn't the check's zero, they were 0.05 V off. The measured values were interpolated or scaled from other doses, and the other elements and quantities are unchecked at this one. No measured shift was compared for Po. Measured with Y alone, in other stacks: −0.14 V for 0.1 nm of its oxide, and −0.22 V for 0.7 nm (Zheng et al., IEEE Transactions on Electron Devices, 2022).", "limits": "There is no silicon channel, gate metal or fixed charge, and the layer was put at the interface by hand. The potentials have no explicit long-range electrostatics. PET-MAD's energies favour large dipoles more than r²SCAN's do, so it probably exaggerates differences between layers. The slab's free faces can set its gap. The melt's height is fixed by an assumed volume for each oxide, which the added thickness mostly repeats.", "note": "This is one small glass. Its step scatters from glass to glass by 0.6 to 1.2 V, depending on the layer, so only the mean of many is a prediction. A state's shares are as the DFT code divides it among the atoms, and another division would give other shares.", "zero_of_the_shifts": "The blank only adds HfO₂ to HfO₂, which should shift nothing, yet its vacuum step lies 0.21 ± 0.05 V from that of the stack with no layer, for an unknown cause. So the zero of these shifts is unsure by about that much, and those from the blank were mostly more negative than the measured ones.", "threshold_shift_of_all_cells_V": {"mean": -0.517, "standard_error": 0.073, "cells": 127, "mean_from_the_stack_with_no_layer": -0.297}, "r2SCAN": {"vacuum_step_hafnia_less_silica_eV": -0.171, "slab_gap_eV": 2.88, "highest_filled_state_shares": {"O": 0.95, "Si": 0.0, "Hf": 0.05, "Po": 0.0, "Y": 0.0}, "lowest_empty_state_shares": {"O": 0.49, "Si": 0.02, "Hf": 0.03, "Po": 0.46, "Y": 0.0}, "threshold_shift_V": -1.24, "largest_force_left_eV_per_angstrom": 0.116, "dopants": {"Po": {"effective_coordination_number": 3.2, "oxygen_bond_angstrom": 2.059, "share_of_its_oxygens_on_Si": 0.67, "share_of_its_oxygens_on_Hf": 0.17}, "Y": {"effective_coordination_number": 6.07, "oxygen_bond_angstrom": 2.287, "share_of_its_oxygens_on_Si": 0.08, "share_of_its_oxygens_on_Hf": 0.92}}, "Si_O_Si_bridges": 44, "oxygens_on_one_Si": 8, "O_O_bonds": 0}, "structure_from_the_learned_potentials": {"cell_angstrom": [10.5, 10.5, 28.0], "elements": "O Si O Si O O Si Si O Si O Si O O O O Si O O O O Si Si O O O Si O O O O O Si O O O O Si O O O O Si O O Si Si Si O O O Si O O Si O O O O O O Si Si O O O O O Si Si Si Si O Hf O O Hf O O O Hf Hf O O O Hf O Hf O Hf O O Hf O O O O Hf O O O O O Hf Hf O O Hf Hf O O Hf Hf O Hf O O Hf O O O O O O O O Hf O Hf O Hf O O O O O O Hf O O O Hf Hf Hf Po O O O O O Y Po O O Y", "tags": "00111000011111000101011110011001010101110110101111110011011000000000001111222222211212111121222212111111212122222222212111122221112212121111211111111111111", "positions_angstrom": [[10.264, 2.8, 5.342], [2.263, 7.018, 6.886], [3.189, 10.227, 12.276], [7.739, 9.55, 13.853], [3.435, 9.059, 9.891], [3.798, 2.827, 8.131], [10.419, 5.594, 7.381], [8.931, 3.667, 5.85], [3.517, 6.931, 5.883], [3.817, 10.298, 10.798], [5.74, 2.059, 9.467], [4.186, 2.458, 9.624], [7.719, 3.657, 11.136], [3.324, 1.159, 10.068], [2.628, 7.058, 8.466], [5.298, 7.05, 7.707], [6.586, 6.3, 8.299], [7.225, 8.19, 13.112], [7.691, 7.498, 8.364], [8.737, 6.202, 10.41], [1.378, 5.684, 6.703], [10.206, 0.379, 12.481], [7.134, 6.645, 13.575], [9.518, 2.438, 9.859], [0.313, 0.03, 11.006], [4.754, 1.205, 6.189], [3.985, 2.627, 6.526], [5.438, 10.275, 10.796], [0.968, 0.54, 13.513], [5.816, 10.239, 8.16], [1.142, 0.468, 5.972], [5.736, 6.399, 14.321], [9.658, 3.0, 8.412], [8.508, 6.049, 14.147], [2.437, 2.69, 5.978], [3.573, 0.76, 14.64], [10.167, 6.987, 8.158], [7.451, 5.258, 10.836], [4.044, 3.541, 10.827], [7.773, 9.327, 15.414], [7.506, 3.908, 5.064], [1.15, 8.1, 10.367], [6.222, 0.518, 9.587], [3.308, 9.922, 7.282], [9.241, 1.737, 12.284], [5.055, 7.336, 6.119], [0.385, 9.428, 9.805], [9.031, 7.365, 9.251], [6.338, 5.541, 9.706], [7.67, 0.828, 10.294], [9.351, 8.87, 9.716], [3.883, 3.256, 12.435], [1.452, 8.335, 6.378], [1.031, 9.946, 8.378], [2.656, 7.657, 9.944], [5.235, 2.524, 13.019], [5.306, 8.948, 5.896], [3.388, 6.691, 10.969], [6.708, 5.84, 12.166], [5.923, 6.235, 5.254], [10.247, 4.506, 8.564], [1.723, 9.815, 6.956], [6.281, 4.722, 5.825], [6.855, 5.044, 7.314], [4.933, 3.802, 5.897], [8.547, 2.899, 7.233], [9.44, 5.187, 6.16], [0.447, 2.175, 7.826], [0.943, 2.064, 6.257], [4.836, 10.209, 6.854], [2.575, 0.81, 13.328], [8.396, 2.147, 10.934], [0.641, 2.526, 18.964], [0.686, 9.293, 17.694], [0.64, 6.399, 22.873], [0.635, 8.84, 22.934], [9.39, 2.453, 22.511], [2.386, 6.448, 20.914], [4.136, 6.398, 22.871], [2.387, 1.2, 20.93], [2.386, 7.694, 22.503], [4.154, 3.934, 17.772], [5.763, 2.764, 17.177], [9.386, 9.173, 21.121], [7.55, 7.815, 18.74], [5.889, 2.452, 22.512], [4.196, 0.055, 19.314], [5.909, 1.398, 18.801], [9.537, 8.1, 17.243], [2.38, 6.658, 18.797], [5.884, 6.452, 20.913], [2.611, 2.303, 12.695], [0.639, 5.035, 21.396], [2.387, 3.918, 21.114], [7.638, 8.841, 22.936], [0.638, 3.597, 22.93], [7.621, 0.045, 19.176], [9.387, 7.696, 22.504], [9.251, 2.785, 17.238], [5.447, 7.969, 17.006], [5.684, 5.333, 17.204], [5.818, 0.052, 17.202], [4.171, 2.542, 19.213], [9.372, 6.653, 18.713], [4.137, 10.287, 21.412], [2.57, 2.818, 17.221], [9.39, 6.448, 20.917], [4.284, 6.413, 12.697], [7.638, 10.288, 21.414], [5.889, 3.923, 21.117], [7.638, 1.155, 22.889], [2.388, 2.45, 22.512], [0.637, 10.287, 21.413], [9.391, 3.918, 21.112], [7.641, 5.035, 21.393], [0.641, 1.153, 22.889], [4.135, 8.839, 22.932], [9.384, 1.495, 18.788], [4.138, 1.153, 22.888], [6.687, 0.29, 13.549], [4.112, 7.843, 19.146], [0.681, 5.357, 19.137], [2.393, 0.034, 17.384], [5.888, 9.177, 21.124], [7.641, 3.598, 22.927], [5.888, 1.204, 20.93], [5.886, 7.695, 22.503], [7.564, 2.596, 19.027], [7.836, 9.347, 17.402], [3.301, 7.365, 13.948], [4.137, 5.034, 21.395], [2.386, 9.173, 21.121], [7.542, 5.306, 19.212], [9.388, 1.199, 20.931], [2.751, 5.429, 17.119], [7.636, 6.4, 22.867], [2.497, 8.051, 17.124], [2.362, 1.495, 18.806], [0.718, 7.849, 19.066], [0.652, 0.025, 19.303], [4.137, 3.596, 22.928], [7.628, 3.973, 17.479], [4.096, 9.336, 17.738], [5.856, 6.684, 18.756], [9.002, 4.002, 14.05], [4.112, 5.289, 19.309], [0.178, 4.025, 15.04], [9.181, 9.837, 13.145], [7.5, 3.501, 15.306], [3.679, 4.644, 13.195], [4.09, 6.715, 15.841], [5.568, 1.497, 14.798], [9.512, 0.068, 17.339], [9.174, 5.346, 17.242], [0.615, 4.016, 17.256]]}, "structure_after_r2SCAN": {"cell_angstrom": [10.5, 10.5, 28.0], "elements": "O Si O Si O O Si Si O Si O Si O O O O Si O O O O Si Si O O O Si O O O O O Si O O O O Si O O O O Si O O Si Si Si O O O Si O O Si O O O O O O Si Si O O O O O Si Si Si Si O Hf O O Hf O O O Hf Hf O O O Hf O Hf O Hf O O Hf O O O O Hf O O O O O Hf Hf O O Hf Hf O O Hf Hf O Hf O O Hf O O O O O O O O Hf O Hf O Hf O O O O O O Hf O O O Hf Hf Hf Po O O O O O Y Po O O Y", "tags": "00111000011111000101011110011001010101110110101111110011011000000000001111222222211212111121222212111111212122222222212111122221112212121111211111111111111", "positions_angstrom": [[10.264, 2.8, 5.342], [2.263, 7.018, 6.886], [3.196, 10.128, 12.239], [7.688, 9.554, 13.867], [3.558, 9.014, 9.86], [3.798, 2.827, 8.131], [10.419, 5.594, 7.381], [8.931, 3.667, 5.85], [3.517, 6.931, 5.883], [3.867, 10.267, 10.781], [5.763, 2.064, 9.432], [4.206, 2.448, 9.625], [7.733, 3.643, 11.086], [3.366, 1.123, 10.046], [2.628, 7.058, 8.466], [5.298, 7.05, 7.707], [6.586, 6.3, 8.299], [7.233, 8.231, 13.014], [7.691, 7.498, 8.364], [8.754, 6.199, 10.405], [1.378, 5.684, 6.703], [10.184, 0.377, 12.52], [6.948, 6.74, 13.56], [9.565, 2.433, 9.861], [0.258, 0.035, 11.024], [4.754, 1.205, 6.189], [3.985, 2.627, 6.526], [5.487, 10.307, 10.808], [0.99, 0.501, 13.49], [5.816, 10.239, 8.16], [1.142, 0.468, 5.972], [5.443, 6.679, 14.155], [9.658, 3.0, 8.412], [8.13, 6.086, 14.447], [2.437, 2.69, 5.978], [3.583, 0.65, 14.611], [10.167, 6.987, 8.158], [7.466, 5.256, 10.847], [4.101, 3.497, 10.858], [7.533, 9.216, 15.405], [7.506, 3.908, 5.064], [1.199, 8.17, 10.379], [6.25, 0.528, 9.573], [3.308, 9.922, 7.282], [9.232, 1.738, 12.293], [5.055, 7.336, 6.119], [0.377, 9.453, 9.815], [9.03, 7.361, 9.251], [6.352, 5.572, 9.723], [7.711, 0.836, 10.243], [9.363, 8.859, 9.716], [3.918, 3.206, 12.468], [1.452, 8.335, 6.378], [1.031, 9.946, 8.378], [2.675, 7.679, 9.929], [5.25, 2.551, 13.144], [5.306, 8.948, 5.896], [3.316, 6.669, 10.964], [6.806, 5.765, 12.228], [5.923, 6.235, 5.254], [10.247, 4.506, 8.564], [1.723, 9.815, 6.956], [6.281, 4.722, 5.825], [6.855, 5.044, 7.314], [4.933, 3.802, 5.897], [8.547, 2.899, 7.233], [9.44, 5.187, 6.16], [0.447, 2.175, 7.826], [0.943, 2.064, 6.257], [4.836, 10.209, 6.854], [2.599, 0.723, 13.309], [8.428, 2.142, 10.924], [0.293, 2.379, 18.977], [0.338, 9.158, 17.712], [0.293, 6.252, 22.892], [0.288, 8.693, 22.953], [9.042, 2.305, 22.53], [2.038, 6.301, 20.933], [3.788, 6.25, 22.89], [2.039, 1.053, 20.949], [2.038, 7.547, 22.522], [3.803, 3.785, 17.795], [5.432, 2.631, 17.181], [9.039, 9.026, 21.14], [7.214, 7.667, 18.777], [5.541, 2.305, 22.531], [3.86, -0.084, 19.318], [5.575, 1.258, 18.831], [9.19, 7.953, 17.276], [2.043, 6.513, 18.829], [5.536, 6.305, 20.932], [2.677, 2.197, 12.648], [0.292, 4.888, 21.415], [2.039, 3.771, 21.134], [7.29, 8.694, 22.955], [0.29, 3.45, 22.949], [7.273, -0.105, 19.184], [9.039, 7.549, 22.523], [8.894, 2.632, 17.255], [5.166, 7.861, 17.037], [5.308, 5.22, 17.19], [5.507, -0.061, 17.194], [3.833, 2.401, 19.229], [9.043, 6.516, 18.742], [3.79, 10.14, 21.431], [2.226, 2.674, 17.244], [9.042, 6.301, 20.936], [3.898, 6.428, 12.811], [7.291, 10.141, 21.433], [5.541, 3.776, 21.136], [7.291, 1.008, 22.908], [2.04, 2.303, 22.531], [0.29, 10.14, 21.432], [9.043, 3.771, 21.132], [7.293, 4.888, 21.412], [0.293, 1.006, 22.908], [3.788, 8.692, 22.951], [9.038, 1.34, 18.814], [3.791, 1.006, 22.906], [6.72, 0.352, 13.58], [3.782, 7.701, 19.147], [0.343, 5.217, 19.146], [2.05, -0.109, 17.396], [5.541, 9.03, 21.144], [7.293, 3.45, 22.946], [5.54, 1.057, 20.949], [5.539, 7.548, 22.522], [7.217, 2.454, 19.063], [7.474, 9.182, 17.422], [2.766, 7.152, 14.07], [3.789, 4.887, 21.414], [2.039, 9.026, 21.14], [7.174, 5.157, 19.224], [9.04, 1.052, 20.95], [2.412, 5.288, 17.147], [7.288, 6.253, 22.886], [2.21, 7.901, 17.131], [2.014, 1.35, 18.829], [0.392, 7.712, 19.07], [0.302, -0.116, 19.31], [3.789, 3.448, 22.947], [7.296, 3.835, 17.534], [3.771, 9.211, 17.752], [5.522, 6.542, 18.79], [8.632, 4.09, 14.134], [3.775, 5.144, 19.323], [-0.197, 4.014, 15.074], [9.182, 9.864, 13.269], [7.164, 3.402, 15.34], [3.587, 4.57, 13.234], [3.75, 6.589, 15.925], [5.545, 1.446, 14.882], [9.159, -0.08, 17.353], [8.829, 5.205, 17.279], [0.27, 3.868, 17.286]]}, "run_times": ["melt and quench of 2 cells with the learned potential PET-MAD, 64 runs (155 atoms): 2,011 to 4,575 s each on 4 vCPUs (AMD EPYC, Intel Xeon).", "r²SCAN relaxation, 128 runs (155 atoms): 317 to 1,698 s each on 16 vCPUs (AMD EPYC, Intel Xeon).", "HSE06 single point, 4 runs (155 atoms): 602 to 861 s each on 16 vCPUs (AMD EPYC)."]}